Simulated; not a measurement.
{"formula": "V4MnRh5", "space_group": "P4/mmm", "property": "magnetic ground state among collinear orders", "method": {"name": "r²SCAN", "program": "dft", "known_error": "On metals of V to Ni other than oxides and halides in our tests, it told rightly whether a magnet has a net moment or is an antiferromagnet in 82 of 96, made strong magnets' net moments 14% too large on average, and gave moments to 13 of 22 that have no magnetic order. Its competing phases and elements may have used any of our builds. Put on one zero, their energies agreed within 0.13 meV per atom in nine of ten, but about one magnetic run in fifty ended in another state."}, "notes": ["The moments are spins alone, and a site's is that within a sphere whose radius is about 0.4 of its atom's shortest bond.", "A label such as V1 counts that element's sites, in the structure's order.", "The polarisation is averaged over about 0.1 eV.", "Moments that are too large can reverse the polarisation's sign, as they do in iron.", "In our tests r²SCAN made most magnetic metals' net moments too large, a few by over half. A weak moment can be several times too large, and even a large one may not be real."], "caution": "Some of these results are doubtful; see the notes after them.", "structure": {"cell": {"a": 2.776, "c": 17.772}, "sites": [["V", "2g", 0, 0, 0.1989], ["V", "2g", 0, 0, 0.3996], ["Mn", "1a", 0, 0, 0], ["Rh", "1d", 0.5, 0.5, 0.5], ["Rh", "2h", 0.5, 0.5, 0.1054], ["Rh", "2h", 0.5, 0.5, 0.3008]], "relaxed_in": "r²SCAN", "starting_structure": "a calculated one from the Alexandria database"}, "values": {"magnetic_order": "ferrimagnetic", "kind_of_order_is_decided_in_this_method": true, "net_moment_μB_per_formula_unit": 0.04, "magnetisation_T": 0.003, "site_moments_μB": {"V1": [-0.63, -1.16], "V2": [0.94, 0.91], "Mn": [3.96, -3.96], "Rh1": -0.06, "Rh2": 0.05}, "spin_polarisation_at_fermi_level_percent": 2, "list_of_orders": [{"order": "the ground state's order (spins opposed in all of the Mn–Mn pairs at 2.79 Å and all at 17.66 Å)", "energy_meV_per_magnetic_atom": -45}, {"order": "spins opposed in half of the Mn–Mn pairs at 2.79 Å and all at 17.66 Å", "energy_meV_per_magnetic_atom": -32}, {"order": "spins opposed in half of the Mn–Mn pairs at 2.79 Å and half at 17.66 Å", "energy_meV_per_magnetic_atom": -31}, {"order": "spins opposed in half of the Mn–Mn pairs at 2.79 Å and none at 17.66 Å", "energy_meV_per_magnetic_atom": -30}, {"order": "parallel spins", "energy_meV_per_magnetic_atom": 0}]}, "ground_state": {"method": "r²SCAN", "program": "dft", "energy_above_hull_meV_per_atom": 36}, "notes_on_the_results": {"notes": ["By their coarse meshes of k-points, the list's energies can be several meV off.", "Spins are opposed in all of the Mn–Mn pairs at 2.78 Å and in none of the V1–V1 pairs at 2.78 Å.", "This is the lowest state found from 11 collinear starts. The list's distances and energies, per V or Mn atom, are from rougher runs with fewer k-points, on the structure relaxed from parallel spins. With the two compared states relaxed and with the full k-points, this state lies 44 meV per V or Mn atom below the state whose large Mn spins are parallel. The list leaves out further states, from −23 up."]}}